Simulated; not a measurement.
{"material": "amorphous SiO₂/largely crystalline HfO₂ with an oxide layer of 50% Ba and 50% Nd", "family": "dipole layers between amorphous silica and largely crystalline hafnia", "design": {"dopant": "Ba", "codopant": "Nd", "share": 50}, "added_cations_1e14_per_cm2": {"Ba": 3.63, "Nd": 3.63}, "method": "Learned potentials made this structure. NEP89 quenched the two films, and PET-MAD relaxed them, and then, with every mass set to 25 u, melted the middle of the stack at 5000 K, held it at 3200 K for 4.5 ps, cooled it to 1400 K in 9 ps and then to 100 K, and relaxed it. r²SCAN in our DFT code at 500 eV (PAW, Γ point, dipole correction) then relaxed it for up to 12 steps, towards 0.12 eV/Å. Atoms tagged 0 stayed where the potentials put them, and those tagged 2 moved as one body. The undoped stacks' and crystalline oxides' values were calculated beforehand in our DFT code, with the same PAW files. A threshold shift is the vacuum step of a blank, which is the same stack with a layer of HfO₂, less this stack's. The learned potential is poor for open 4f shells, so it melted La in place of Nd, and only the DFT relaxation tells the two apart. There Nd is trivalent, with its 4f electrons held in the core, so their levels are left out of the gap.", "check_against_measurements": "This method missed its check: for six elements, differences between mean shifts were 0.32 V off, where 0.25 was allowed and predicting no change gives 0.44. That supports a large change's direction, and not its size. The other quantities are unchecked. No measured shift was compared for Ba. No measured shift was compared for Nd.", "limits": "There is no silicon channel, gate metal or fixed charge, and the layer was put at the interface by hand. The potentials have no explicit long-range electrostatics. PET-MAD's energies favour large dipoles more than r²SCAN's do, so it probably exaggerates differences between layers. The slab's free faces can set its gap. The melt's height is fixed by an assumed volume for each oxide, which the added thickness mostly repeats.", "note": "This is one small glass. Its step scatters from glass to glass by 0.6 to 1.2 V, depending on the layer, so only the mean of many is a prediction. A state's shares are as our DFT code divides it among the atoms, and another division would give other shares.", "caution": "Some of these results are doubtful; see the notes after them.", "zero_of_the_shifts": "The blank only adds HfO₂ to HfO₂, which should shift nothing, yet its vacuum step lies 0.26 ± 0.05 V from that of the stack with no layer, for an unknown cause. So the zero of these shifts is unsure by about that much, and those from the blank were mostly more negative than the measured ones.", "threshold_shift_of_all_cells_V": {"mean": -1.04, "standard_error": 0.076, "cells": 128, "mean_from_the_stack_with_no_layer": -0.775}, "r2SCAN": {"vacuum_step_hafnia_less_silica_eV": -0.729, "slab_gap_eV": 4.009, "highest_filled_state_shares": {"O": 0.95, "Si": 0.0, "Hf": 0.04, "Ba": 0.0, "Nd": 0.0}, "lowest_empty_state_shares": {"O": 0.42, "Si": 0.0, "Hf": 0.58, "Ba": 0.0, "Nd": 0.01}, "threshold_shift_V": -0.894, "largest_force_left_eV_per_angstrom": 0.104, "dopants": {"Ba": {"effective_coordination_number": 6.08, "oxygen_bond_angstrom": 2.772, "share_of_its_oxygens_on_Si": 0.83, "share_of_its_oxygens_on_Hf": 0.26}, "Nd": {"effective_coordination_number": 5.61, "oxygen_bond_angstrom": 2.389, "share_of_its_oxygens_on_Si": 0.27, "share_of_its_oxygens_on_Hf": 0.73}}, "Si_O_Si_bridges": 42, "oxygens_on_one_Si": 12, "O_O_bonds": 0}, "structure_from_the_learned_potentials": {"cell_angstrom": [10.5, 10.5, 30.0], "elements": "O Si O Si O O O Si Si Si Si O O O O O O O Si O O O O O O O O Si Si O O O Si Si Si Si O O O O O Si O Si Si O O Si O O O Si Si Si O O Si O O O O O O O O O O Si Si O O Si O O O O Hf O Hf O Hf O O O O O O O Hf O O O O Hf O Hf Hf Hf Hf Hf O O O O O O O O Hf Hf O O O O O O O O Hf Hf O O Hf O Hf O O Hf O Hf O Hf O O Hf O Hf O Hf Hf O Hf O O Ba O O O Ba O O O O Nd Ba Nd O O Nd O Ba Nd", "tags": "111000110111011110001100110111010010110011110001111000000001000001000001122112111111121221121221221122221211112111222112122222222112112122121122111111111111111111", "positions_angstrom": [[7.792, 10.302, 16.506], [0.596, 0.266, 14.725], [6.966, 2.741, 10.162], [8.991, 2.382, 6.598], [5.299, 9.043, 7.497], [9.316, 6.219, 5.512], [1.121, 0.416, 13.126], [7.936, 0.378, 11.683], [4.609, 7.704, 8.08], [4.019, 2.579, 12.331], [7.085, 3.108, 11.749], [1.808, 0.006, 10.679], [9.418, 9.768, 7.859], [7.988, 1.889, 12.437], [6.904, 5.702, 9.903], [4.163, 1.389, 13.373], [4.305, 5.196, 9.851], [3.86, 3.095, 8.385], [1.38, 1.75, 6.957], [6.755, 5.609, 5.504], [5.546, 3.273, 12.218], [4.861, 7.635, 9.675], [10.026, 8.776, 5.511], [5.055, 3.831, 6.246], [8.754, 7.735, 16.055], [8.622, 0.809, 10.211], [8.08, 2.36, 7.952], [5.451, 6.251, 10.408], [9.304, 5.418, 11.78], [9.021, 7.028, 12.121], [10.437, 7.407, 7.71], [7.964, 4.477, 12.137], [5.292, 5.45, 6.178], [2.692, 6.386, 6.529], [2.765, 0.963, 9.729], [8.342, 5.941, 9.138], [4.85, 9.789, 16.108], [9.474, 5.355, 10.134], [0.071, 2.704, 6.87], [8.96, 0.892, 5.893], [1.948, 4.305, 9.973], [1.838, 9.767, 12.189], [0.112, 4.884, 12.477], [9.799, 8.433, 11.724], [9.948, 10.167, 6.361], [8.339, 5.241, 7.697], [8.464, 3.611, 5.679], [7.545, 1.537, 9.22], [8.987, 9.737, 12.168], [0.795, 8.464, 12.351], [3.222, 9.082, 12.518], [4.161, 2.634, 6.863], [5.199, 0.071, 8.012], [8.218, 5.172, 6.078], [0.951, 0.298, 6.359], [2.693, 2.35, 6.191], [10.4, 7.28, 6.079], [2.547, 5.174, 7.622], [3.906, 0.121, 8.99], [10.236, 8.533, 10.157], [8.208, 7.57, 8.978], [5.4, 6.366, 7.545], [3.919, 6.022, 5.495], [6.625, 0.3, 8.72], [1.715, 1.569, 8.52], [3.386, 1.999, 10.85], [4.995, 1.237, 6.886], [9.597, 8.398, 8.709], [3.162, 4.442, 8.95], [3.12, 7.67, 7.423], [1.366, 6.71, 5.677], [8.386, 9.188, 15.42], [8.35, 3.091, 20.474], [1.866, 9.735, 24.501], [1.867, 6.237, 24.505], [9.87, 1.166, 19.295], [2.722, 4.355, 20.525], [1.864, 2.734, 24.501], [6.156, 10.05, 17.621], [0.208, 6.153, 20.938], [3.008, 10.387, 16.965], [3.097, 1.863, 16.396], [1.338, 4.529, 19.134], [5.587, 6.563, 20.808], [6.345, 8.284, 18.403], [4.271, 4.487, 22.492], [8.299, 6.62, 20.061], [9.52, 4.492, 22.49], [3.017, 7.986, 24.077], [8.424, 4.918, 15.703], [1.599, 0.322, 18.233], [9.524, 7.985, 22.492], [3.381, 8.444, 18.392], [3.013, 0.985, 24.074], [6.792, 0.988, 22.688], [1.316, 0.86, 20.03], [0.431, 9.735, 22.972], [5.682, 6.236, 22.976], [9.989, 7.911, 20.179], [9.981, 4.384, 20.167], [9.517, 0.991, 22.489], [1.546, 4.487, 22.687], [9.557, 9.739, 24.44], [9.555, 2.739, 24.441], [8.417, 9.348, 20.404], [9.559, 6.237, 24.447], [9.723, 9.903, 14.806], [0.495, 9.618, 20.85], [4.124, 3.016, 17.776], [3.679, 8.247, 20.368], [6.796, 4.488, 22.686], [9.128, 4.645, 18.367], [5.591, 2.66, 20.909], [5.471, 9.52, 20.844], [4.267, 0.986, 22.491], [7.118, 6.236, 24.504], [4.308, 9.738, 24.449], [0.722, 2.85, 20.911], [8.39, 1.024, 20.451], [8.262, 0.987, 24.073], [0.812, 5.48, 16.18], [4.308, 6.234, 24.445], [8.267, 7.986, 24.076], [1.551, 7.986, 22.685], [3.013, 4.484, 24.075], [7.115, 2.739, 24.503], [6.798, 7.985, 22.687], [5.678, 2.738, 22.975], [7.117, 9.735, 24.502], [6.911, 8.008, 20.26], [6.783, 0.748, 19.28], [5.679, 9.736, 22.976], [7.22, 8.893, 14.338], [6.048, 3.23, 17.702], [0.428, 2.737, 22.972], [0.088, 7.319, 18.38], [8.265, 4.487, 24.075], [1.542, 0.986, 22.685], [4.701, 0.963, 20.293], [0.43, 6.238, 22.976], [5.313, 6.436, 11.982], [9.553, 6.032, 16.866], [4.273, 7.992, 22.494], [4.305, 2.736, 24.444], [2.564, 6.152, 11.884], [2.786, 6.469, 20.402], [3.091, 2.295, 19.836], [1.794, 9.944, 15.442], [8.579, 2.537, 16.757], [0.324, 1.787, 15.207], [4.149, 4.575, 19.179], [3.436, 4.491, 16.58], [2.95, 3.679, 12.872], [1.947, 3.509, 15.139], [0.53, 2.689, 11.184], [5.133, 9.874, 13.587], [4.521, 0.755, 18.266], [3.021, 10.162, 20.549], [6.567, 4.471, 19.687], [6.442, 10.401, 11.73], [6.942, 6.271, 14.217], [2.351, 6.299, 17.848]]}, "structure_after_r2SCAN": {"cell_angstrom": [10.5, 10.5, 30.0], "elements": "O Si O Si O O O Si Si Si Si O O O O O O O Si O O O O O O O O Si Si O O O Si Si Si Si O O O O O Si O Si Si O O Si O O O Si Si Si O O Si O O O O O O O O O O Si Si O O Si O O O O Hf O Hf O Hf O O O O O O O Hf O O O O Hf O Hf Hf Hf Hf Hf O O O O O O O O Hf Hf O O O O O O O O Hf Hf O O Hf O Hf O O Hf O Hf O Hf O O Hf O Hf O Hf Hf O Hf O O Ba O O O Ba O O O O Nd Ba Nd O O Nd O Ba Nd", "tags": "111000110111011110001100110111010010110011110001111000000001000001000001122112111111121221121221221122221211112111222112122222222112112122121122111111111111111111", "positions_angstrom": [[7.795, 10.259, 16.275], [0.582, 0.243, 14.551], [6.929, 2.729, 10.155], [8.991, 2.382, 6.598], [5.299, 9.043, 7.497], [9.316, 6.219, 5.512], [1.101, 0.396, 12.956], [7.937, 0.366, 11.635], [4.609, 7.704, 8.08], [4.0, 2.498, 12.318], [7.045, 3.08, 11.745], [1.809, -0.089, 10.588], [9.418, 9.768, 7.859], [7.954, 1.858, 12.425], [6.893, 5.715, 9.894], [4.181, 1.276, 13.303], [4.303, 5.202, 9.835], [3.86, 3.095, 8.385], [1.38, 1.75, 6.957], [6.755, 5.609, 5.504], [5.506, 3.239, 12.214], [4.854, 7.639, 9.671], [10.026, 8.776, 5.511], [5.055, 3.831, 6.246], [8.734, 7.694, 15.866], [8.644, 0.842, 10.186], [8.08, 2.36, 7.952], [5.442, 6.254, 10.401], [9.273, 5.38, 11.78], [9.01, 6.994, 12.101], [10.437, 7.407, 7.71], [7.924, 4.449, 12.112], [5.292, 5.45, 6.178], [2.692, 6.386, 6.529], [2.747, 0.934, 9.714], [8.342, 5.941, 9.138], [4.873, 9.75, 15.811], [9.458, 5.327, 10.13], [0.071, 2.704, 6.87], [8.96, 0.892, 5.893], [1.948, 4.295, 9.968], [1.835, 9.699, 12.1], [0.085, 4.827, 12.459], [9.788, 8.393, 11.71], [9.948, 10.167, 6.361], [8.339, 5.241, 7.697], [8.464, 3.611, 5.679], [7.535, 1.542, 9.217], [8.978, 9.715, 12.093], [0.785, 8.412, 12.328], [3.216, 8.999, 12.421], [4.161, 2.634, 6.863], [5.199, 0.071, 8.012], [8.218, 5.172, 6.078], [0.951, 0.298, 6.359], [2.693, 2.35, 6.191], [10.4, 7.28, 6.079], [2.547, 5.174, 7.622], [3.906, 0.121, 8.99], [10.247, 8.5, 10.147], [8.208, 7.57, 8.978], [5.4, 6.366, 7.545], [3.919, 6.022, 5.495], [6.625, 0.3, 8.72], [1.715, 1.569, 8.52], [3.344, 1.968, 10.838], [4.995, 1.237, 6.886], [9.597, 8.398, 8.709], [3.162, 4.442, 8.95], [3.12, 7.67, 7.423], [1.366, 6.71, 5.677], [8.383, 9.136, 15.207], [8.384, 3.048, 20.151], [1.906, 9.701, 24.168], [1.907, 6.203, 24.172], [9.902, 1.14, 18.956], [2.755, 4.335, 20.236], [1.904, 2.701, 24.168], [6.16, 9.989, 17.354], [0.266, 6.124, 20.615], [3.044, 10.408, 16.667], [3.065, 1.892, 16.178], [1.375, 4.496, 18.832], [5.656, 6.483, 20.491], [6.371, 8.212, 18.106], [4.311, 4.454, 22.159], [8.349, 6.555, 19.755], [9.561, 4.459, 22.157], [3.057, 7.952, 23.744], [8.484, 4.872, 15.432], [1.634, 0.233, 17.951], [9.564, 7.951, 22.159], [3.424, 8.393, 18.059], [3.054, 0.952, 23.741], [6.832, 0.954, 22.355], [1.362, 0.835, 19.717], [0.471, 9.701, 22.639], [5.722, 6.203, 22.643], [10.038, 7.877, 19.862], [10.007, 4.365, 19.855], [9.558, 0.958, 22.156], [1.586, 4.454, 22.354], [9.597, 9.705, 24.107], [9.595, 2.706, 24.108], [8.46, 9.295, 20.069], [9.599, 6.203, 24.114], [9.729, 9.852, 14.625], [0.534, 9.588, 20.522], [4.18, 3.059, 17.487], [3.721, 8.231, 20.028], [6.836, 4.455, 22.353], [9.128, 4.616, 18.076], [5.632, 2.639, 20.577], [5.52, 9.48, 20.507], [4.307, 0.953, 22.158], [7.158, 6.203, 24.171], [4.348, 9.704, 24.116], [0.742, 2.814, 20.588], [8.444, 0.982, 20.132], [8.303, 0.954, 23.74], [0.856, 5.451, 15.919], [4.348, 6.201, 24.112], [8.307, 7.952, 23.743], [1.591, 7.953, 22.352], [3.054, 4.451, 23.742], [7.155, 2.705, 24.17], [6.838, 7.952, 22.354], [5.718, 2.704, 22.642], [7.157, 9.702, 24.169], [6.963, 7.948, 19.957], [6.831, 0.71, 18.966], [5.719, 9.702, 22.643], [7.215, 8.834, 14.132], [6.105, 3.267, 17.435], [0.468, 2.704, 22.639], [0.162, 7.261, 18.083], [8.305, 4.454, 23.742], [1.582, 0.952, 22.352], [4.744, 0.945, 19.976], [0.47, 6.204, 22.643], [5.281, 6.437, 11.973], [9.594, 5.988, 16.597], [4.313, 7.959, 22.161], [4.345, 2.703, 24.111], [2.523, 6.098, 11.863], [2.823, 6.455, 20.061], [3.122, 2.27, 19.534], [1.794, 9.905, 15.21], [8.592, 2.464, 16.565], [0.311, 1.763, 15.021], [4.198, 4.556, 18.911], [3.489, 4.535, 16.312], [2.915, 3.588, 12.857], [1.898, 3.514, 14.989], [0.511, 2.631, 11.188], [5.144, 9.77, 13.387], [4.571, 0.757, 17.947], [3.064, 10.135, 20.228], [6.609, 4.443, 19.424], [6.445, 10.392, 11.602], [6.818, 6.214, 14.206], [2.369, 6.27, 17.61]]}, "notes_on_the_results": {"known_limit": "Where our DFT code holds a lanthanide's 4f shell in the core, it uses pslibrary's PAW files with an added f projector. That projector was set by agreement with VASP, so a repeat in VASP isn't wholly independent. "}, "run_times": ["melt and quench of 2 cells with the learned potential PET-MAD, 64 runs (162 atoms): 2,136 to 4,537 s each on 4 vCPUs (AMD EPYC, Intel Xeon).", "r²SCAN relaxation in our DFT code, 128 runs (162 atoms): 134 to 1,223 s each on 16 vCPUs (AMD EPYC, Intel Xeon).", "HSE06 single point in our DFT code, 4 runs (162 atoms): 414 to 756 s each on 16 vCPUs (AMD EPYC, Intel Xeon)."]}